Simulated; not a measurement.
{"formula": "NiRhAsO6", "space_group": "P-31c", "property": "phonon spectrum", "method": {"name": "harmonic phonons by finite displacements in r²SCAN+U", "program": "The DFT code for the forces and phonopy 4.13 for the interpolation, with our own scripts for the force constants and sums", "known_error": "In our tests on crystals that r²SCAN makes magnetic metals, the highest optical frequency at Γ, without any longitudinal shift, was typically 4% from the measured one and at worst 19% (12 crystals), but it gave a stable ferromagnet (hcp Co) a large imaginary mode in two programs."}, "notes": ["The force constants are from frozen waves at 4 distinct wavevectors, on a superlattice that is at least 9 Å across.", "The electrons are smeared by 0.15 eV, which weakens any anomaly that comes from the Fermi surface.", "On a superlattice under 10 Å across the displacements may be off by 5% or more, since it has few of the long waves on which they rest.", "The sums over the modes are given whether or not the crystal survives to each temperature, and leave out anharmonicity, thermal expansion, the electrons' part and the spins' part.", "The forces are those of its calculated ferrimagnetic order at 0 K.", "The k-points can move a metal's low modes far: in our tests a denser mesh raised one by half in one metal, and made a large imaginary one real in another.", "An instability that the Fermi surface causes between the calculated wavevectors could be missed, as could a weak one to a uniform strain.", "The Debye temperature is that of a Debye spectrum with the same mean frequency, and can lie far from the usual one, which rests on the sound waves.", "The dispersion's lines are in the reciprocal axes of the conventional cell, and run from Γ up to the wave that doubles the primitive cell. A point with * is interpolated, which is least sure for the lowest branches, and can make a real mode imaginary. On a superlattice under 10 Å across, a low mode with * can be off by half or more, as one was in our test of HfVGe.", "The remaining notes are on the crystal's structure and ground state.", "r²SCAN+U can choose the wrong magnetic order, or give one to a crystal that really has none."], "caution": "Some of these results are doubtful; see the notes after them.", "structure": {"cell": {"a": 4.929, "c": 8.638}, "sites": [["Ni", "2b", 0, 0, 0], ["Rh", "2c", "1/3", "2/3", 0.25], ["As", "2d", "2/3", "1/3", 0.25], ["O", "12i", 0.0174, 0.3616, 0.6329]], "relaxed_in": "r²SCAN+U (U = 2.4 eV on Ni)", "starting_structure": "a calculated one from the Alexandria database"}, "values": {"has_imaginary_modes": false, "highest_frequency_cm-1": 711, "optical_frequencies_at_gamma_cm-1": [98, 98, 150, 181, 181, 184, 185, 190, 193, 216, 216, 267, 267, 304, 304, 304, 313, 313, 329, 329, 331, 368, 368, 377, 377, 380, 425, 478, 478, 488, 488, 542, 549, 549, 553, 556, 556, 584, 584, 601, 601, 629, 636, 645, 659, 663, 663, 682, 682, 682, 686], "frequencies_at_zone_boundary_cm-1": {"A": [63, 63, 63, 63, 100, 100, 184, 184, 196, 196, 202, 202, 202, 202, 283, 283, 283, 283, 313, 313, 324, 324, 324, 324, 372, 372, 372, 372, 407, 407, 482, 482, 482, 482, 548, 548, 556, 556, 556, 556, 589, 589, 589, 589, 639, 639, 646, 646, 674, 674, 674, 674, 684, 684], "M": [114, 122, 130, 132, 144, 155, 168, 173, 180, 182, 190, 214, 235, 248, 254, 263, 265, 269, 277, 309, 309, 311, 331, 333, 348, 353, 361, 382, 417, 426, 487, 507, 511, 515, 532, 536, 553, 561, 565, 568, 591, 591, 600, 609, 616, 634, 636, 639, 659, 668, 678, 681, 694, 701], "L": [118, 118, 130, 130, 146, 146, 177, 177, 181, 181, 197, 197, 242, 242, 253, 253, 272, 272, 290, 290, 315, 315, 340, 340, 344, 344, 367, 367, 423, 423, 495, 495, 516, 516, 537, 537, 557, 557, 570, 570, 591, 591, 600, 600, 617, 617, 650, 650, 663, 663, 673, 673, 700, 700]}, "dispersion_cm-1": {"(ζ, 0, 0)": {"ζ = 0": [0, 0, 0, 98, 98, 150, 181, 181, 184, 185, 190, 193, 216, 216, 267, 267, 304, 304, 304, 313, 313, 329, 329, 331, 368, 368, 377, 377, 380, 425, 478, 478, 488, 488, 542, 549, 549, 553, 556, 556, 584, 584, 601, 601, 629, 636, 645, 659, 663, 663, 682, 682, 682, 686], "ζ = 1/4*": [70, 78, 115, 134, 145, 148, 170, 176, 183, 184, 197, 200, 202, 204, 264, 270, 281, 283, 289, 313, 328, 336, 336, 346, 346, 358, 363, 371, 408, 422, 481, 489, 495, 498, 543, 549, 551, 556, 561, 568, 576, 584, 600, 609, 615, 636, 642, 657, 660, 670, 671, 674, 694, 696], "ζ = 1/2": [114, 122, 130, 132, 144, 155, 168, 173, 180, 182, 190, 214, 235, 248, 254, 263, 265, 269, 277, 309, 309, 311, 331, 333, 348, 353, 361, 382, 417, 426, 487, 507, 511, 515, 532, 536, 553, 561, 565, 568, 591, 591, 600, 609, 616, 634, 636, 639, 659, 668, 678, 681, 694, 701]}, "(ζ, ζ, 0)": {"ζ = 0": [0, 0, 0, 98, 98, 150, 181, 181, 184, 185, 190, 193, 216, 216, 267, 267, 304, 304, 304, 313, 313, 329, 329, 331, 368, 368, 377, 377, 380, 425, 478, 478, 488, 488, 542, 549, 549, 553, 556, 556, 584, 584, 601, 601, 629, 636, 645, 659, 663, 663, 682, 682, 682, 686], "ζ = 1/3*": [140, 140, 144, 144, 146, 146, 170, 170, 171, 174, 200, 200, 247, 247, 250, 254, 254, 272, 287, 287, 318, 318, 336, 337, 342, 342, 376, 376, 412, 418, 495, 506, 525, 525, 535, 546, 546, 548, 564, 564, 587, 587, 601, 614, 614, 636, 636, 638, 664, 664, 679, 679, 695, 704], "ζ = 1/2": [114, 122, 130, 132, 144, 155, 168, 173, 180, 182, 190, 214, 235, 248, 254, 263, 265, 269, 277, 309, 309, 311, 331, 333, 348, 353, 361, 382, 417, 426, 487, 507, 511, 515, 532, 536, 553, 561, 565, 568, 591, 591, 600, 609, 616, 634, 636, 639, 659, 668, 678, 681, 694, 701]}, "(0, 0, ζ)": {"ζ = 0": [0, 0, 0, 98, 98, 150, 181, 181, 184, 185, 190, 193, 216, 216, 267, 267, 304, 304, 304, 313, 313, 329, 329, 331, 368, 368, 377, 377, 380, 425, 478, 478, 488, 488, 542, 549, 549, 553, 556, 556, 584, 584, 601, 601, 629, 636, 645, 659, 663, 663, 682, 682, 682, 686], "ζ = 1/4*": [33, 33, 53, 88, 88, 136, 182, 186, 188, 188, 193, 196, 212, 212, 272, 272, 296, 296, 306, 319, 319, 324, 328, 328, 369, 369, 375, 375, 390, 420, 479, 479, 486, 486, 544, 551, 551, 552, 557, 557, 584, 584, 597, 597, 632, 639, 644, 656, 667, 667, 680, 680, 683, 685], "ζ = 1/2": [63, 63, 63, 63, 100, 100, 184, 184, 196, 196, 202, 202, 202, 202, 283, 283, 283, 283, 313, 313, 324, 324, 324, 324, 372, 372, 372, 372, 407, 407, 482, 482, 482, 482, 548, 548, 556, 556, 556, 556, 589, 589, 589, 589, 639, 639, 646, 646, 674, 674, 674, 674, 684, 684]}}, "density_of_states": {"bin_width_cm-1": 40, "percent_of_modes": [0, 1, 3, 6, 11, 4, 6, 7, 9, 4, 4, 0, 7, 8, 9, 6, 10, 4]}, "mean_frequency_cm-1": 405, "mean_frequency_by_element_cm-1": {"Ni": 192, "Rh": 275, "As": 266, "O": 485}, "debye_temperature_of_the_mean_frequency_K": 777, "widest_gap_cm-1": 46, "branch_groups": [{"branches": 30, "range_cm-1": [0, 432], "kinetic_energy_percent": {"O": 45, "Ni": 20, "As": 18, "Rh": 17}}, {"branches": 24, "range_cm-1": [478, 711], "kinetic_energy_percent": {"O": 93}}], "zero_point_energy_meV_per_atom": 75.3, "vibrational_free_energy_meV_per_atom": {"50 K": 75, "100 K": 74, "200 K": 68, "298 K": 55, "600 K": -19, "1000 K": -172}, "vibrational_entropy_J_per_K_mol_atoms": {"50 K": 0.6, "100 K": 3.0, "200 K": 9.6, "298 K": 15.8, "600 K": 30.3, "1000 K": 42.3}, "isochoric_heat_capacity_J_per_K_mol_atoms": {"50 K": 1.6, "100 K": 5.9, "200 K": 13.4, "298 K": 17.9, "600 K": 22.8, "1000 K": 24.1}, "isochoric_specific_heat_at_298_K_J_per_g_K": 0.486, "mean_on_site_force_constant_N_per_m": {"Ni": 138, "Rh": 626, "As": 405, "O": 246}, "rms_displacement_along_one_axis_at_298_K_Å": {"Ni": 0.067, "Rh": 0.053, "As": 0.059, "O": 0.069}, "rms_displacement_along_one_axis_at_0_K_Å": {"Ni": 0.04, "Rh": 0.029, "As": 0.034, "O": 0.051}, "rms_displacement_by_axis_at_298_K_Å": {"Ni": {"c": 0.071, "perpendicular to c": 0.065}, "Rh": {"c": 0.059, "perpendicular to c": 0.05}, "As": {"c": 0.067, "perpendicular to c": 0.054}, "O": {"c": 0.073, "perpendicular to c": 0.068}}}, "ground_state": {"method": "r²SCAN+U", "program": "dft", "energy_above_hull_meV_per_atom": 86, "magnetic_order": "ferrimagnetic"}, "notes_on_the_results": {"notes": ["The zone's boundary is listed only where a wave doubles the cell. The softest mode there has 34% of its kinetic energy on Rh, 28% on O, 25% on As and 13% on Ni, and moves the atoms mostly perpendicular to c.", "It's calculated as a metal, without LO–TO splitting, so if the real crystal has a gap, the top of each band of modes may be too low.", "The remaining notes are on the crystal's structure and ground state.", "The Ni and Rh ions lie on a symmetry axis and, by a rough count from the net moment, may have their d level partly filled, and no run started from a Jahn–Teller distortion that alternates from ion to ion. So r²SCAN+U could have missed a gap that needs such a distortion, or an order of the orbitals or charges.", "The crystal comes out as a metal with its U, which suits insulators: a U favours moments, and an order of charges or orbitals that would open a gap can be missed.", "The ground state leaves out spin–orbit coupling, which is strong on Rh, and can change or remove the moments, and with them the order and any gap."]}, "run_times": {"this_property": ["r²SCAN+U single point, 48 runs (spin-polarised): from 17 s (18 atoms, 384 k-points) to 3.1 min (36 atoms, 192 k-points) on 16 vCPUs (AMD EPYC), summing to 1.8 h.", "phonopy, phonon spectrum and thermal properties from given force constants (18 atoms): 2 s on 4 vCPUs (AMD EPYC).", "phonopy, phonon density of states from given force constants (18 atoms): 1 s on 4 vCPUs (AMD EPYC).", "phonopy, phonon dispersion from given force constants (18 atoms): 2 s on 4 vCPUs (AMD EPYC).", "Together these used 29 vCPU-hours."]}}